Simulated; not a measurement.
{"formula": "Ba2Pd2Al3", "space_group": "C2/m", "property": "relaxed structure and formation energy", "method": {"name": "r²SCAN", "program": "dft", "known_error": "On alloys and other crystals with few anions or none in our tests, it missed measured formation enthalpies by 0.05 eV per atom and volumes by 1.5% on average. Its competing phases and elements may have used any of our builds. Put on one zero, their energies agreed within 0.13 meV per atom in nine of ten, but about one magnetic run in fifty ended in another state."}, "notes": ["A learned potential took the relaxation's first steps, and DFT finished it. No distortion of lower symmetry was looked for, except any that an order of spins or orbitals brings, so the crystal may be unstable against one.", "The hull is built from a list of measured and predicted phases of these elements, in the same method. Most of those were relaxed by a learned potential and then loosely by DFT, which in a few left the potential's cell as it was.", "In our tests the cohesive energies of 22 transition metals missed by 0.4 eV per atom on average, and a compound carries its elements' errors in proportion.", "The states at the Fermi level are averaged over about 0.1 eV.", "A label such as Al1 counts that element's sites, in the structure's order.", "The formation energy is relative to bcc Ba, fcc Pd (ferromagnetic in r²SCAN, unlike the real metal; the moments lower that metal by about 10 meV per Pd atom) and fcc Al.", "Our list of phases has no other structure of this formula, so none was compared."], "structure": {"cell": {"a": 12.276, "b": 4.24, "c": 7.863, "beta": 123.33}, "sites": [["Ba", "4i", 0.3683, 0, 0.2393], ["Pd", "4i", 0.3759, 0, 0.7916], ["Al", "2a", 0, 0, 0], ["Al", "4i", 0.1642, 0, 0.428]], "relaxed_in": "r²SCAN", "before_relaxation": {"source": "a calculated one from the Alexandria database", "space_group": "C2/m", "cell": {"a": 12.296, "b": 4.236, "c": 7.959, "beta": 122.99}, "sites": [["Ba", "4i", 0.3677, 0, 0.2405], ["Pd", "4i", 0.375, 0, 0.791], ["Al", "2a", 0, 0, 0], ["Al", "4i", 0.1626, 0, 0.4287]]}}, "values": {"formation_energy_eV_per_atom": -0.617, "energy_above_hull_meV_per_atom": 26, "cohesive_energy_eV_per_atom": 3.91, "band_gap_eV": 0.0, "states_at_fermi_level_per_eV_per_atom": 0.56, "unenhanced_sommerfeld_coefficient_mJ_per_K2_per_mol_of_atoms": 1.33, "density_g_per_cm3": 5.52, "volume_Å3_per_atom": 24.43, "magnetic_order": "none", "dimensions_of_bonding": 3, "is_polar": false, "nearest_neighbours_Å": {"Pd–Al": 2.6, "Ba–Pd": 3.28}, "neighbours": {"Ba": "4 Pd (1 at 3.28 and 3 at 3.57 Å), 8 Al at 3.54 to 3.83 Å and 5 Ba (1 at 3.56, 2 at 3.88 and 2 at 4.24 Å)", "Pd": "5 Al at 2.60 Å, 1 Pd at 3.01 Å and 4 Ba (1 at 3.28 and 3 at 3.57 Å)", "Al1": "4 Pd at 2.60 Å, 2 Al at 2.82 Å and 6 Ba (4 at 3.74 and 2 at 3.83 Å)", "Al2": "3 Pd at 2.60 Å, 3 Al (2 at 2.76 and 1 at 2.82 Å) and 5 Ba (1 at 3.54, 2 at 3.56 and 2 at 3.74 Å)"}, "lowest_mixture_of_other_formulas": [{"formula": "BaPdAl2", "space_group": "Cmcm", "share_of_atoms": 0.571, "formation_energy_eV_per_atom": -0.642, "structure_is_by_analogy": true}, {"formula": "BaPd2Al3", "space_group": "Cmcm", "share_of_atoms": 0.286, "formation_energy_eV_per_atom": -0.74, "structure_is_from": "OQMD"}, {"formula": "Ba2Pd", "space_group": "R3m", "share_of_atoms": 0.143, "formation_energy_eV_per_atom": -0.452, "structure_is_from": "OQMD"}], "energy_above_that_mixture_meV_per_atom": 26}, "notes_on_the_results": {"notes": ["The relaxed crystal is itself among the listed phases, one from Alexandria.", "No moments survive from a start with parallel spins."]}, "run_times": {"relaxation_and_ground_state": ["The learned potential PET-MAD, first guess at the structure, which DFT may not use (7 atoms): 14 s on 4 vCPUs (AMD EPYC).", "r²SCAN single point, 3 runs (7 atoms): from 8 s (200 k-points, light settings) to 14 s (200 k-points, spin-polarised, light settings) on 4 vCPUs (AMD EPYC), summing to 35 s.", "r²SCAN single point (7 atoms, 540 k-points): 7 s on 16 vCPUs (AMD EPYC).", "r²SCAN relaxation (7 atoms, 225 k-points, 6 steps): 10 s on 16 vCPUs (AMD EPYC).", "r²SCAN single point with band energies (7 atoms, 288 k-points, bands at 377 k-points): 9 s on 16 vCPUs (AMD EPYC).", "Together these used 10 vCPU-minutes."]}}